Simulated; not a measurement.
{"formula": "ScMg2Ag2", "space_group": "Cmmm", "property": "Bader charges", "method": {"name": "r²SCAN, with Bader's analysis of the density", "program": "our DFT code", "known_error": "In our tests on over 100 crystals, our DFT code's and VASP's mean charges of an element differed by 0.01 e in the median, and by about 0.3 e at most, in perchlorates, where our DFT code's match a calculation with all the electrons."}, "notes": ["A Bader charge is not an oxidation state: in a salt it's usually smaller, and in an alloy it also counts how the atoms share the space.", "Our own script averages the atoms' charges, and gives any maximum of the density on a bond between two like atoms of a non-metal or metalloid to those atoms.", "Electrons between the atoms, as in an electride, count as an atom's unless the density has a maximum there."], "structure": {"cell": {"a": 3.356, "b": 18.799, "c": 3.29}, "sites": [["Sc", "2a", 0, 0, 0], ["Mg", "4i", 0, 0.1793, 0], ["Ag", "4j", 0, 0.4074, 0.5]], "relaxed_in": "r²SCAN", "starting_structure": "a calculated one from the Alexandria database"}, "values": {"mean_charges_e": {"Sc": 1.54, "Mg": 1.0, "Ag": -1.77}, "mean_basin_volumes_Å3": {"Sc": 11.8, "Mg": 14.2, "Ag": 31.8}}, "ground_state": {"method": "r²SCAN", "program": "our DFT code", "energy_above_hull_meV_per_atom": 81, "magnetic_order": "none"}, "run_times": {"this_property": ["Our DFT code, r²SCAN single point with Bader charges (5 atoms, 810 k-points): 10 s on 4 vCPUs (AMD EPYC)."]}}